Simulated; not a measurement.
{"formula": "La4O3N", "space_group": "Pm-3m", "property": "electric field gradients and quadrupole couplings", "method": {"name": "r²SCAN", "program": "dft", "known_error": "In our tests on 74 crystals, 83 quadrupole couplings of various elements lay typically 10% from the measured ones, and within 25% four times in five, though small ones can be far off."}, "notes": ["The gradients are for atoms at rest. Vzz is the tensor's principal value of largest size. A coupling is the size of eQVzz/h, for the isotope's tabulated quadrupole moment Q (Stone, IAEA, INDC(NDS)-0833, 2021). A site's number counts its element's sites in the structure's order."], "caution": "Some of these results are doubtful; see the notes after them.", "structure": {"cell": {"a": 5.184}, "sites": [["La", "1a", 0, 0, 0], ["La", "3c", 0, 0.5, 0.5], ["O", "3d", 0.5, 0, 0], ["N", "1b", 0.5, 0.5, 0.5]], "relaxed_in": "r²SCAN", "starting_structure": "a calculated one from the Open Quantum Materials Database"}, "values": {"sites": {"La1": {"Vzz_1e21_V_per_m2": 0.0}, "La2": {"Vzz_1e21_V_per_m2": -14.6, "asymmetry": 0.0, "Vzz_axis": "along ⟨100⟩ (towards a neighbouring N)", "isotope": "139La", "quadrupole_coupling_size_MHz": 72.9, "highest_NQR_line_MHz": 15.6}, "O": {"Vzz_1e21_V_per_m2": 0.5, "asymmetry": 0.0, "isotope": "17O", "quadrupole_coupling_size_MHz": 0.312, "highest_NQR_line_MHz": 0.094}, "N": {"Vzz_1e21_V_per_m2": 0.0}}}, "ground_state": {"method": "r²SCAN", "program": "dft", "energy_above_hull_meV_per_atom": 16, "magnetic_order": "none"}, "notes_on_the_results": {"notes": ["At O, a coarser mesh of k-points may change the gradient by up to a quarter, or by 0.04 × 10²¹ V/m² where it is small.", "The remaining notes are on the crystal's structure and ground state.", "Another structure of this formula, one built by analogy with a form of La₄CO₃, in space group Cmmm, lies 13 meV per atom below the crystal."]}, "run_times": {"this_property": ["r²SCAN single point with electric field gradients, 2 runs (8 atoms): 11 s (1,372 k-points) and 16 s (2,916 k-points) on 4 vCPUs (AMD EPYC)."]}}